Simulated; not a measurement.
{"formula": "Co2NiPd6", "space_group": "Fmmm", "property": "band gap", "method": {"name": "HSE06, without phonons or spin–orbit coupling", "program": "dft", "known_error": "In our tests HSE06 closed several narrow gaps, of up to 0.3 eV, and an optical one of 0.75 eV. A zero can also be false where the real crystal has a lower symmetry."}, "notes": ["The remaining notes are on the crystal's structure and ground state.", "r²SCAN can give a metal moments that are too large, or that the real one lacks, and can choose the wrong order."], "structure": {"cell": {"a": 3.833, "b": 11.21, "c": 11.528}, "sites": [["Co", "8i", 0, 0, 0.3338], ["Ni", "4a", 0, 0, 0], ["Pd", "8h", 0, 0.3423, 0], ["Pd", "16m", 0, 0.1575, 0.1669]], "relaxed_in": "r²SCAN", "starting_structure": "a guess, made by putting other elements into another crystal's structure, and relaxing or resizing it with learned potentials"}, "values": {"band_gap_eV": 0.0}, "ground_state": {"method": "r²SCAN", "program": "dft", "energy_above_hull_meV_per_atom": 0, "band_gap_eV": 0.0, "magnetic_order": "ferromagnetic"}, "notes_on_the_results": {"notes": ["Neither spin has a gap at the Fermi level in HSE06."]}, "run_times": {"this_property": ["HSE06 single point with band energies (9 atoms, 192 k-points, bands at 6 k-points, spin-polarised): 12 min on 16 vCPUs (AMD EPYC).", "HSE06 single point (9 atoms, 192 k-points, spin-polarised): 4.2 min on 16 vCPUs (AMD EPYC).", "Together these used 4.3 vCPU-hours."]}}